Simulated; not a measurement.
{"formula": "GaAl7N8", "space_group": "Cm", "property": "a dopant's or impurity's charge states, levels and formation energy", "of": {"defect": "interstitial Li"}, "series": ["Guests between the atoms in GaAl7N8 (Cm)", "Li between the atoms in different crystals"], "results": {"r²SCAN": {"method": {"name": "r²SCAN supercell at one k-point, searched from several starting structures in PBEsol, corrected for its size, and set against HSE06's band edges, with the energies of the states that are stable or nearly so from a larger supercell of 128 atoms", "program": "VASP 6.6.1 for the supercells and the alignment of the band edges, and our DFT code for the host's permittivities, gap in HSE06 and competing phases, with our own scripts for the search, the relaxations and the size correction", "known_error": "As it's run here, against 10 measured levels of interstitials (all in Si or Ge), this method was 0.08 eV off on average, or 7% of the gap (18% at worst), where guessing mid-gap is 27% off. Any that it didn't find in the gap (2) count as at its edge. That passed our mark. The tests of the method as it's run here weren't blind: the calculation, and our rules for which values count, were refined after results on those cases had been seen, though nothing was fitted to them. Formation energies were checked only for 8 interstitial 3d metals in Si, and were 0.43 eV (16%) from measured ones on average, and mostly too low.", "formation_energies": "They are VASP's, all lowered by 0.02 eV, which is our DFT code's difference from it on single points at a charge of +1, each with its own elements. That is because VASP's PAW files here are lighter."}, "values": {"host_band_gap_in_HSE06_eV": 5.23, "stable_charges": [1, 0], "transition_levels": [{"charges": "+1/0", "rests_on": "a hydrogen-like model with r²SCAN's band mass", "above_valence_band_eV": 5.17, "below_conduction_band_eV": 0.06, "kind": "shallow donor"}], "formation_energy_with_fermi_level_at_valence_band_top_eV": {"+1": -0.94, "0": 4.23, "-1": 9.65}, "formation_energy_with_fermi_level_in_mid_gap_eV": 1.68, "growth_for_these_energies": {"favours_the_defect": "most", "chemical_potentials_from_elements_at_0_K_eV": {"Li": -0.55}, "in_equilibrium_with": ["solid Li₁₁Ga₁₂ from our own calculations", "solid GaN from the Materials Project", "solid Li₃AlN₂ from the Materials Project", "solid AlN from the Materials Project"]}}, "bader_charges": {"method": "Bader's partition of r²SCAN's density in our DFT code, on VASP's structures and spins, in units of e. They are usually much smaller than formal charges.", "by_the_cell's_charge": {"+1": {"guest": 0.84, "nearest_neighbours": [{"element": "Ga", "count": 1, "mean_charge": 1.63, "in_the_perfect_crystal": 1.65}, {"element": "Al", "count": 3, "mean_charge": 2.49, "in_the_perfect_crystal": 2.5}, {"element": "N", "count": 3, "mean_charge": -2.36, "in_the_perfect_crystal": -2.36}]}}}, "second_code": {"method": "Our DFT code repeated the stable states in r²SCAN as single points on VASP's structures and spins, with its own PAW files and its own energies of the elements. It then searched each for a lower electronic state, with the spin free and the atoms held. The structures, the band edges, any change in a larger supercell and any hydrogen-like estimate are taken from the first calculation, so those aren't checked.", "formation_energy_from_the_elements_in_mid_gap": {"VASP_eV": 1.16, "dft_eV": 1.13, "difference_as_percent": -2.1}, "search_by_charge": {"+1": "It found no state more than 0.05 eV lower."}}}, "HSE06": {"method": {"name": "HSE06 supercell at one k-point, with the atoms relaxed from where r²SCAN left them after a search in PBEsol, and corrected for its size, with r²SCAN's changes of energy in a larger supercell of 128 atoms", "program": "Our DFT code, after the semilocal runs in VASP 6.6.1, with our own scripts for the search, the relaxations and the size correction", "known_error": "As it's run here, against 9 measured levels of interstitials (all in Si or Ge), this method was 0.13 eV off on average, or 12% of the gap (28% at worst), where guessing mid-gap is 26% off. Any that it didn't find in the gap (2) count as at its edge. That missed our pass mark, since it lacked over a fifth of the levels. It gave no value for 1 more. The tests of the method as it's run here weren't blind: the calculation, and our rules for which values count, were refined after results on those cases had been seen, though nothing was fitted to them."}, "values": {"host_band_gap_eV": 5.23, "stable_charges": [1, 0], "transition_levels": [{"charges": "+1/0", "rests_on": "a hydrogen-like model with r²SCAN's band mass", "above_valence_band_eV": 5.17, "below_conduction_band_eV": 0.06, "kind": "shallow donor"}]}}, "DD-RSH-CAM": {"method": {"name": "DD-RSH-CAM supercell at one k-point, with the atoms relaxed from where r²SCAN left them after a search in PBEsol, and corrected for its size, with r²SCAN's changes of energy in a larger supercell of 128 atoms", "program": "Our DFT code, after the semilocal runs in VASP 6.6.1, with our own scripts for the search, the relaxations and the size correction", "known_error": "As it's run here, against 9 measured levels of interstitials (all in Si or Ge), this method was 0.23 eV off on average, or 20% of the gap (54% at worst), and mostly too high, where guessing mid-gap is 26% off. Any that it didn't find in the gap (2) count as at its edge. That missed our pass mark, since it lacked over a fifth of the levels. It gave no value for 1 more. The tests of the method as it's run here weren't blind: the calculation, and our rules for which values count, were refined after results on those cases had been seen, though nothing was fitted to them."}, "values": {"host_band_gap_eV": 5.99, "stable_charges": null, "transition_levels": null}}}, "agreement": "The functionals r²SCAN and HSE06 agree that this defect can turn positive (a donor level), and that it is stable at a charge of +1 and 0. A level counts here however deep it is, and needn't dope the crystal. The defect has no settled list of charges in DD-RSH-CAM. The one level that can be compared is (+1/0): r²SCAN and HSE06 make it shallow by the same hydrogen-like model, and differ by under 1% of the gap. Levels that aren't settled in DD-RSH-CAM are left out of this comparison, and may differ more. These results aren't independent: the hybrids start from r²SCAN's structures and spins, or from each other's, and try no other charge, and r²SCAN takes HSE06's band edges.", "formation_energy_from_the_elements_in_mid_gap": {"about": "The guest comes from its element at 0 K, and any atom that it replaces returns to its own, so no compound limits their chemical potentials. The Fermi level is in the middle of HSE06's gap, and each method has its own lowest charge there. The elements have r²SCAN's structures and magnetic orders in each method, but for weak moments and moves worth under 0.05 eV, and any change that r²SCAN found in a larger supercell is added in each. Unless it's noted otherwise, the r²SCAN and rev-vdW-DF2 values are VASP's, shifted by our DFT code's difference from it on single points in r²SCAN. The HSE06 value comes from the same code and supercells as its levels, with no dispersion forces. The rev-vdW-DF2 value comes from single points in VASP on r²SCAN's structures and spins, at each charge within 0.5 eV of the lowest in r²SCAN. HSE06's and rev-vdW-DF2's formation energies haven't been checked against measurements.", "r²SCAN": {"program": "VASP, shifted towards our DFT code", "charge": 1, "energy_eV": 1.13}, "HSE06": {"program": "our DFT code", "charge": 1, "energy_eV": 1.14, "by_charge_with_fermi_level_at_valence_band_top_eV": {"+1": -1.47}}, "rev-vdW-DF2": {"program": "VASP, shifted towards our DFT code", "charge": 1, "energy_eV": 1.18}, "agreement": {"on_the_sign": "they agree", "spread_eV": 0.05, "spread_as_percent_of_the_mean_size": 4}}, "explaining_quantities": {"about": "These are for the first supercell, and the charges that came out stable, except those whose energy is only an estimate. Each functional relaxes from the last one's structure, and stops once it's predicted to gain under 8 meV more (16 in r²SCAN, after its first step), so distances may be a few hundredths of an Å off its own minimum, or still the last one's. One k-point can split bonds that should be equal, by as much as 6% for a soft centre in a narrow gap, and so a splitting of that size doesn't show a real distortion. A guest's move off its site may be false too. Orbitals are Kohn–Sham ones at the supercell's one k-point, which misses the band edges, and count from that functional's own valence-band top with no correction for the cell's charge, so they aren't transition levels. The nearest atoms needn't all be bonded.", "host_band_edges_on_r²SCAN's_structure_with_the_mean_potentials_aligned": {"r²SCAN": {"valence_band_top_eV": 0.0, "conduction_band_bottom_eV": 4.48}, "HSE06": {"valence_band_top_eV": -0.63, "conduction_band_bottom_eV": 4.59}}, "host_static_permittivity_in_r²SCAN_principal_values": [8.0, 8.0, 9.3], "r²SCAN": {"moments_and_shares": "within VASP's atomic spheres", "by_charge": {"+1": {"nearest_atoms_Å": {"N": [1.93, 1.94, 1.95, 2.41], "Al": [2.23, 2.24, 2.24, 2.36, 2.37], "Ga": [2.36]}, "largest_move_of_a_host_atom_Å": 0.13, "the_cell's_moment_μB": 0, "highest_filled_orbital": {"eV": -0.19, "percent_on_the_guest": 0}, "lowest_empty_orbital": {"eV": 5.29, "percent_on_the_guest": 0}}}}, "HSE06": {"moments_and_shares": "Hirshfeld's and Voronoi's, in our DFT code", "by_charge": {"+1": {"nearest_atoms_Å": {"N": [1.93, 1.93, 1.94], "Al": [2.24, 2.24, 2.25, 2.36, 2.37], "Ga": [2.36]}, "largest_move_of_a_host_atom_Å": 0.14, "the_cell's_moment_μB": 0, "highest_filled_orbital": {"eV": -0.19, "percent_on_the_guest": 0}, "lowest_empty_orbital": {"eV": 6.08, "percent_on_the_guest": 0}}}}, "DD-RSH-CAM": {"moments_and_shares": "Hirshfeld's and Voronoi's, in our DFT code", "by_charge": {"+1": {"is_settled": false, "nearest_atoms_Å": {"N": [1.93, 1.93, 1.94], "Al": [2.24, 2.24, 2.24, 2.36, 2.37], "Ga": [2.36]}, "largest_move_of_a_host_atom_Å": 0.13, "the_cell's_moment_μB": 0, "highest_filled_orbital": {"eV": -0.21, "percent_on_the_guest": 0}, "lowest_empty_orbital": {"eV": 6.92, "percent_on_the_guest": 0}}, "-1": {"is_settled": false, "nearest_atoms_Å": {"N": [2.01, 2.07, 2.09, 2.44, 2.47], "Ga": [2.22], "Al": [2.32, 2.34, 2.37, 2.39]}, "largest_move_of_a_host_atom_Å": 0.78, "the_cell's_moment_μB": 0, "highest_filled_orbital": {"eV": 3.6, "percent_on_the_guest": 3}, "lowest_empty_orbital": {"eV": 7.1, "percent_on_the_guest": 1}}}}}, "structure": {"host": {"relaxed_in": "r²SCAN", "relaxed_by": "our DFT code", "cell": {"a": 10.019, "b": 6.231, "c": 7.364, "beta": 132.87}, "sites": [["Ga", "2a", 0, 0, 0], ["Al", "2a", 0.0854, 0, 0.6667], ["Al", "2a", 0.5012, 0, 0.0005], ["Al", "2a", 0.5827, 0, 0.666], ["Al", "4b", 0.2511, 0.2502, 0.5008], ["Al", "4b", 0.3348, 0.2494, 0.1681], ["N", "2a", 0.3109, 0, 0.0007], ["N", "2a", 0.3929, 0, 0.6667], ["N", "2a", 0.8052, 0, 1], ["N", "2a", 0.8928, 0, 0.6602], ["N", "4b", 0.0613, 0.2506, 0.5008], ["N", "4b", 0.1471, 0.2548, 0.1709]], "starting_structure": "an ordered model of a disordered alloy, made by putting other elements into a structure from the Materials Project or the Crystallography Open Database and relaxing it with the learned potential PET-OMat"}, "defect_in_r²SCAN": {"supercell_vectors_Å": [[-5.009, -6.231, -5.396], [5.009, -6.231, 5.396], [-5.01, -6.231, 5.398]], "the_16_nearest_atoms_from_the_guest_by_charge_Å": {"+1": [["N", -0.77, 0.04, 1.77], ["N", -0.75, -1.52, -0.94], ["N", -0.79, 1.54, -0.9], ["Al", 1.18, 0.01, 1.9], ["Al", 1.2, -1.63, -0.96], ["Al", 1.17, 1.65, -0.96], ["Ga", -1.46, -1.6, 0.91], ["Al", -1.45, 1.63, 0.92], ["Al", -1.45, 0.01, -1.88], ["N", 1.63, 1.55, 0.88], ["N", 1.68, -1.52, 0.88], ["N", 1.69, 0.02, -1.79], ["N", -0.79, 3.11, 1.81], ["N", -0.8, -0.02, -3.61], ["N", -0.79, -3.15, 1.81], ["Al", 1.11, -3.1, 1.79]]}}}, "notes": {"on all the methods": ["Charges from +1 to −1 were calculated, in a supercell of 64 atoms whose images lie 9.6 Å apart. There, at one mean-value k-point, away from Γ, VASP relaxed 109 defect structures with PBEsol, and then, with r²SCAN, the best at each charge that the defect held. A relaxation stops, often at its first step in the second functional, once it is predicted to gain under 4 meV more in the first or 8 meV in the second (16 after its first step), and that gain is counted. One that runs out of steps may have up to 50 meV left. The size correction (after Kumagai and Oba) uses a static permittivity of 8.0 to 9.3 by axis. Of the structures in PBEsol, 72 began from random places, at charges of +1, 0 and −1, and 19 of these came to no usable end. An earlier best structure at each such charge was also relaxed further in PBEsol, towards a tolerance of 0.2 meV. Where PBEsol left other forms near the best there, the lowest few were relaxed in r²SCAN too. That stage found no clearly lower state that is counted.", "Only its likeliest places and some random ones were calculated, so a lower one may have been missed.", "A guest that takes a host atom's site, and leaves that atom between the others, can count as this defect too, but the search often misses such forms. The values aren't compared with those of the two as separate defects, which may cost less.", "Only the nearest neighbours are listed, so longer bonds may be left out.", "Every value leaves out spin–orbit coupling, which in r²SCAN hardly changes the host's gap.", "The host was relaxed with its symmetry kept. On a coarser k-mesh that both codes took, VASP's gap with the supercell's PAW files differs from our DFT code's in HSE06 by −0.008 eV (−0.2%), and in DD-RSH-CAM by −0.045 eV (−0.7%). The conduction-band bottom is set by our DFT code's gap, so depths below it from VASP's cells would change by as much against VASP's own.", "DD-RSH-CAM's share of exact exchange comes from the electronic permittivity in r²SCAN, and wasn't made self-consistent. Fitted to the screening in the random-phase approximation on r²SCAN's bands, its inverse range is 1.44 Å⁻¹.", "The search can still miss a lower structure. In 91 settled defects of a random sample, twelve further random starting structures at each charge that they held lowered the least energy at some Fermi level by over 0.1 eV in 11, in r²SCAN's first supercell. The median of those falls was 0.4 eV (17% of the gap), and the largest 1.9 eV. Counting unstable charges too, 27 of 424 states fell by over 0.1 eV. This record's search had one more round than was tested there, and how often that still misses a structure wasn't measured.", "To scale any error here, 0.1 eV is 1.9% of this crystal's gap in HSE06. The tests and other runs of ours that the methods' notes cite mostly used earlier builds of the programs."], "on r²SCAN": ["Aligned by the mean electrostatic potential, HSE06's valence-band top lies 0.63 eV below r²SCAN's, and its conduction-band bottom 0.11 eV above r²SCAN's, whose gap is 4.48 eV with the supercell's settings. Unless it is said below, a deep level stays put while those edges move, so its depth changes by that edge's shift.", "With r²SCAN, VASP also relaxed the states that are stable or nearly so in a larger supercell, of 128 atoms whose images lie 11.8 Å apart, and corrected them likewise. That changed their energies by −0.01 eV at +1, −0.01 eV at 0 with the electron trapped and +0.13 eV at −1. The results include those changes, while the structures are the first cell's. Any other charge takes the change of the nearest one that was repeated without a trapped carrier. Counting from the valence-band top, the first cell alone gave (+1/0) shallow, about 0.059 eV from the conduction-band bottom by a hydrogen-like model.", "The level (+1/0) is shallow: no deeper state of its electron was found by a search that began in PBEsol, and a hydrogen-like model with a calculated band mass of 0.3 free-electron masses binds it by roughly 0.059 eV. No negative state was found to be stable in the gap (though the crossing (+1/−1) lies only 0.06 eV inside the conduction band).", "At a charge of +1, it has 3 N at 1.94 Å, 3 Al at 2.24 Å and 1 Ga at 2.36 Å.", "At a charge of −1 it or the atoms near it can rearrange, but the best such structure that was found misses being stable by 0.19 eV where it comes nearest: it has 5 N at 2.01 to 2.46 Å, 1 Ga at 2.21 Å and 4 Al at 2.34 to 2.38 Å, and one N atom has moved 0.8 Å off its site.", "These energies put the crystal 2 meV per atom above its competing phases of other formulas, which is within the functional's error, so it is taken as level with them, which narrows the chemical potentials' range or fixes them. From its element at 0 K, whatever else that would form, it costs 0.54 eV less.", "N₂ is taken as no richer than at 1000 K and 1 bar, and all else is at 0 K. With the Fermi level less than 0.94 eV above the valence-band top its energy is below zero, so it would form until it had pushed the Fermi level back.", "HSE06 often makes so wide a gap too narrow, by a few tenths of an eV or, in the widest, by over 2 eV, so levels may lie further from one edge or both than is given, and one just inside the true gap may be missed. The edges' error also passes into the formation energies of charged states, and of those with a shallow or localised carrier.", "The chemical potentials rest on energies at 0 K in r²SCAN, by our DFT code, of the elements, the host and any competing phases, each relaxed within its symmetry and searched for lower magnetic states in small cells. Those phases were picked from lists of known and predicted crystals by earlier calculations and learned potentials' estimates, so one may have been missed. Unmeasured cells that seem to be only the host with a little of the guest weren't counted.", "The potentials depend on a compound of which our lists have no measured structure. If it isn't really so stable, the defect would usually cost less."], "on HSE06": ["Our DFT code then relaxed the perfect cell and five of the defect's structures in HSE06, on the same lattice. The perfect cell's atoms moved by up to 0.01 Å, which gained 0.01 eV, and the defect's structures were given the same moves beforehand. The valence-band top and the gap of 5.23 eV are HSE06's by our DFT code for the crystal's own cell, whose atoms were relaxed likewise, but on a k-mesh and with its symmetry kept. That hardly changed the gap.", "At each structure's end our DFT code searched for a lower electronic state, with the net spin free. The atoms were held in that search, so it can miss a state that is lower only once they have moved. For the states that count it found none more than 0.03 eV lower.", "With r²SCAN, VASP also relaxed the states that are stable or nearly so in a larger supercell, of 128 atoms whose images lie 11.8 Å apart, and corrected them likewise. That changed their energies by −0.01 eV at +1, −0.01 eV at 0 and +0.13 eV at −1. HSE06 wasn't run in that cell, and its energies at those charges are given the same changes. Any other charge takes the change of the nearest one that was repeated without a trapped carrier. Where its own electron is spread and not trapped, that state takes the change of the one without it.", "As the Fermi level rises through the gap, the defect's charge goes from +1 to 0. (+1/0) is shallow: no deeper state of its electron was found, and a hydrogen-like model with a calculated band mass of 0.3 free-electron masses binds it by roughly 0.059 eV. No negative state was found to be stable in the gap (though the crossing (+1/−1) lies only 0.03 eV inside the conduction band).", "Counting from the valence-band top, the study from r²SCAN's energies, in the same gap, has (+1/0) shallow, about 0.059 eV from the conduction-band bottom by a hydrogen-like model.", "At a charge of +1, it has 3 N at 1.93 Å and 3 Al at 2.25 Å.", "At a charge of −1 it can rearrange, but the best such structure that was found misses being stable by 0.13 eV where it comes nearest: it has 4 N at 2.01 to 2.42 Å, 1 Ga at 2.21 Å and 4 Al at 2.33 to 2.38 Å, and one N atom has moved 0.8 Å off its site.", "The defect's own relaxation in HSE06 gained 0.01 eV at +1, 0.02 eV at 0 and 0.01 eV at −1.", "A shallow level's depth isn't the hybrid's own, since the model takes the mass and permittivity that the study in r²SCAN used. HSE06 often makes so wide a gap too narrow, by a few tenths of an eV or, in the widest, by over 2 eV, so levels may lie further from one edge or both than is given, and one just inside the true gap may be missed."], "on DD-RSH-CAM": ["Our DFT code then relaxed the perfect cell and five of the defect's structures in DD-RSH-CAM, on the same lattice. The perfect cell's atoms moved by up to 0.01 Å, which gained 0.00 eV, and the defect's structures were given the same moves beforehand. The valence-band top and the gap of 5.99 eV are DD-RSH-CAM's by our DFT code for the crystal's own cell, whose atoms were relaxed likewise, but on a k-mesh and with its symmetry kept. That hardly changed the gap. DD-RSH-CAM's share of exact exchange falls from 100% at short range to 23% at long range, which is the inverse of the crystal's electronic permittivity, and is half way between at 0.3 Å.", "A charge more negative than 0 would be unusual for this defect, and isn't counted.", "At each structure's end our DFT code searched for a lower electronic state, with the net spin free. The atoms were held in that search, so it can miss a state that is lower only once they have moved. For the states that count it found none more than 0.03 eV lower.", "With r²SCAN, VASP also relaxed the states that are stable or nearly so in a larger supercell, of 128 atoms whose images lie 11.8 Å apart, and corrected them likewise. That changed their energies by −0.01 eV at +1, −0.01 eV at 0 and +0.13 eV at −1. DD-RSH-CAM wasn't run in that cell, and its energies at those charges are given the same changes. Any other charge takes the change of the nearest one that was repeated without a trapped carrier. Where its own electron is spread and not trapped, that state takes the change of the one without it.", "As the Fermi level rises through the gap, the defect's charge seems to go from +1 to −1. (+1/−1) isn't settled, and came out 5.92 eV above the valence-band top and 0.07 eV below the conduction-band bottom. It takes more than one electron at once, but there the charge 0 lies 0.01 eV higher by a hydrogen-like estimate, so near that a negative U isn't shown.", "Counting from the valence-band top, the study from r²SCAN's energies, in HSE06's gap of 5.2 eV, has (+1/0) shallow, about 0.059 eV from the conduction-band bottom by a hydrogen-like model.", "At a charge of +1, it has 3 N at 1.93 Å and 3 Al at 2.24 Å. At a charge of −1, it has 4 N at 2.01 to 2.44 Å, 1 Ga at 2.22 Å and 4 Al at 2.32 to 2.39 Å, and one N atom has moved 0.8 Å off its site.", "The defect's own relaxation in DD-RSH-CAM gained 0.01 eV at +1, 0.03 eV at 0 and 0.03 eV at −1.", "At a charge of −1 the defect has more electrons than its kind usually holds. The extra electrons may be trapped on the host's atoms beside it, and no run shows whether they would be lower if trapped far away."]}, "run_times": ["HSE06 single point, with a search for lower states, in our DFT code (64 atoms): 151 s on 8 vCPUs (Intel Xeon).", "HSE06 relaxation, with a search for lower states, in our DFT code, 6 runs (64 to 65 atoms): 97 to 498 s each on 8 vCPUs (AMD EPYC, Intel Xeon).", "HSE06 band edges of the host in our DFT code (16 atoms): 16 s on 16 vCPUs (AMD EPYC).", "HSE06 relaxation of the host's own cell in our DFT code (16 atoms): 155 s on 8 vCPUs (Intel Xeon).", "HSE06 band edges of the host in our DFT code (16 atoms): 84 s on 8 vCPUs (Intel Xeon).", "DD-RSH-CAM single point, with a search for lower states, in our DFT code (64 atoms): 236 s on 8 vCPUs (Intel Xeon).", "DD-RSH-CAM relaxation, with a search for lower states, in our DFT code, 6 runs (64 to 65 atoms): 179 to 660 s each on 8 vCPUs (AMD EPYC, Intel Xeon).", "DD-RSH-CAM band edges of the host in our DFT code (16 atoms): 28 s on 16 vCPUs (AMD EPYC).", "DD-RSH-CAM relaxation of the host's own cell in our DFT code (16 atoms): 94 s on 8 vCPUs (AMD EPYC).", "DD-RSH-CAM band edges of the host in our DFT code (16 atoms): 79 s on 8 vCPUs (AMD EPYC).", "HSE06 single point of a reference in our DFT code (1 atoms): 15 s on 8 vCPUs (Intel Xeon).", "r²SCAN single point, with a search for lower states, in our DFT code, 2 runs (64 to 65 atoms): 30 to 33 s each on 8 vCPUs (AMD EPYC).", "r²SCAN single point of a reference in our DFT code (1 atoms): 6 s on 8 vCPUs (Intel Xeon)."]}